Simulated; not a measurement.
{"formula": "Rb3Mg2Br2Cl5", "space_group": "I4/mmm", "property": "orbital make-up of the electronic states", "method": {"name": "r²SCAN+rVV10, with Löwdin's projections of the states", "program": "our DFT code", "known_error": "In our tests on 61 crystals, our DFT code and VASP agreed within 0.05 eV on a centre and 1 point on a share nine times in ten, but another choice of orbitals often changes a share by 10 to 60% of itself, and typically moves a centre by 0.1 eV, or by 0.3 for an early metal's d and 0.7 for a metal's p."}, "notes": ["Our DFT code projects the states on free atoms' orbitals, made orthogonal by Löwdin's method, and our own script averages over energy, so counts and shares are approximate.", "A shell's centre is the mean energy of the middle 80% of its filled states, over all its element's atoms, and its marks are the means around their 10% and 90% points. Its count includes its share of the bonds, so a formally empty shell has one too.", "Energies are from the valence-band top, and states are counted down to −17 eV. A shell may have gaps between its marks, so its centre is a mean and needn't be a level. Weight in a distant band can pull a mark far out, and the centre too.", "The shares of the highest filled and the lowest empty state are means over any states that are degenerate with them. Those within 0.3 eV can differ, since a flatter band nearby can outweigh that state.", "These states are calculated without spin–orbit coupling, which would split Br 4p and Rb 4p.", "The remaining notes are on the crystal's structure and ground state.", "The gap of a halide in r²SCAN+rVV10 is typically 25 to 35% too narrow, by our tests."], "caution": "Some of these results are doubtful; see the notes after them.", "structure": {"cell": {"a": 4.983, "c": 26.717}, "sites": [["Rb", "2a", 0, 0, 0], ["Rb", "4e", 0, 0, 0.1789], ["Mg", "4e", 0, 0, 0.406], ["Br", "4e", 0, 0, 0.3065], ["Cl", "2b", 0, 0, 0.5], ["Cl", "8g", 0, 0.5, 0.0917]], "relaxed_in": "r²SCAN+rVV10", "starting_structure": "a calculated one from the Alexandria database"}, "values": {"filled_shells": {"Rb 4p": {"electrons_per_atom": 6.0, "centre_eV": -8.64, "lower_mark_eV": -8.7, "upper_mark_eV": -8.6}, "Br 4p": {"electrons_per_atom": 5.8, "centre_eV": -0.56, "lower_mark_eV": -1.7, "upper_mark_eV": -0.1}, "Cl 3p": {"electrons_per_atom": 5.8, "centre_eV": -1.65, "lower_mark_eV": -3.2, "upper_mark_eV": -0.5}}, "shares_within_0.3_eV_of_the_valence_band_top_percent": {"Br 4p": 70, "Cl 3p": 29, "the rest": 1}, "shares_within_0.3_eV_of_the_conduction_band_bottom_percent": {"Br 4p": 3, "Cl 3p": 2, "the rest": 95}, "shares_of_the_highest_filled_state_percent": {"Br 4p": 62, "Cl 3p": 37, "the rest": 1}, "shares_of_the_lowest_empty_state_percent": {"Br 4p": 2, "the rest": 98}}, "ground_state": {"method": "r²SCAN+rVV10", "program": "our DFT code", "energy_above_hull_meV_per_atom": 0, "magnetic_order": "none"}, "notes_on_the_results": {"notes": ["The highest energy at which Rb 4p holds most of the states is −8.54 eV, and the next band begins 3.95 eV above that.", "The rest of the states lies in shells that aren't named, such as most elements' outer s, or in no orbital, as between the atoms. At the conduction-band bottom it is so large that the named shells are a poor description. Most metals' empty p shells aren't projected on, so their neighbours' counts and shares take in part of that weight."]}, "run_times": {"this_property": ["Our DFT code, r²SCAN+rVV10 single point with density of states (12 atoms, 5×5×5 k-mesh, 12×12×12 k-mesh for the density of states): 13 s on 16 vCPUs (AMD EPYC)."]}}